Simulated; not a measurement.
{"material": "amorphous Ga₀.₉Ta₀.₁O₁.₆ on GaN", "family": "amorphous insulators on GaN and silicon carbide", "design": {"channel": "GaN", "host": "Ga", "guest": "Ta", "share": 0.1, "nitrogen": 0}, "what": "one cell of amorphous Ga₀.₉Ta₀.₁O₁.₆", "formula": "Ga41Ta5O74", "method": "Quenched from the melt with the learned potential PET-MAD, which also gave the vibrations, and relaxed with its cell in r²SCAN (our DFT code). The gap with vibrations is from one snapshot, so its difference from the gap at rest is noisy. A gap is at Γ. It passes over one filled level for every 20 anions, and up to as many empty ones that are spread over fewer than ten atoms. The optical permittivity is from r²SCAN in VASP.", "check_against_measurements": {"summary": "Barriers for holes were compared with 18 photoemission values from three groups, mostly of simple oxides on GaN. A change of insulator within one group's values was 0.63 eV off, against 1.03 eV for predicting no change, but among the metal oxides alone it was hardly better than predicting no change. Barriers for electrons failed the same check (1.6 eV off, no better than no change), and oxynitrides, the interface's own dipole and the other properties are unchecked.", "properties": {"barrier for holes": {"bar": "missed, with an error in a change of 0.63 eV, where 0.5 was allowed and predicting no change gives 1.03", "least_change_taken_as_resolved": "0.65 eV"}}, "failed": {"barrier for electrons": "an error in a change of 1.63 eV, against a bar of 0.50 and 1.60 for predicting no change"}}, "known_limit": "Against 12 measured cases on GaN and SiC, ten of this method's conduction edges were within about 0.8 eV, as often high as low. MgO's was about 3 eV too low, and that of an oxide of Al and Ti 1.5 eV too high. So a change in the barrier for electrons between insulators was no better than predicting none.", "caveats": ["By our own rule, a cell is partly crystallised if its cations' strongest Bragg peak is over half a perfect crystal's. Glassy ones have 0.15 to 0.4 of it, and some lie between.", "The hybrid's gaps of these glasses can miss those of real films by about 2 eV either way. Silica's is 9.9 eV against a measured 8.9 (Afanas'ev and Stesmans, 2000), and MgO's barriers on GaN are 2.3 eV for holes and 0.1 for electrons, against a measured 1.2 and 2.8 (Supardan and colleagues, 2019)."], "quench_ps": 15.0, "partly_crystallised": false, "density_g_cm3": 5.412, "optical_permittivity_zz": 3.498, "gap_ev": {"r2scan": 2.897, "hse06": 4.048, "dielectric_dependent_pbe0": 5.148, "dielectric_dependent_pbe0_with_vibrations": 4.98}, "cations": {"Ga": {"anions_around": 4.415, "median_bond_angstrom": 1.878}, "Ta": {"anions_around": 5.8, "median_bond_angstrom": 2.002}}, "largest_force_left_ev_angstrom": 0.021, "structure_from_learned_potential": {"lattice_angstrom": [[11.505, 0.0, 0.0], [0.0, 11.505, 0.0], [0.0, 0.0, 11.505]], "sites_fractional": [["O", 0.8893, 0.7435, 0.8531], ["O", 0.5661, 0.1338, 0.3981], ["O", 0.151, 0.233, 0.4781], ["O", 0.7403, 0.2493, 0.6928], ["O", 0.6492, 0.0547, 0.86], ["Ga", 0.0009, 0.8575, 0.3512], ["Ga", 0.8419, 0.7171, 0.54], ["O", 0.8647, 0.857, 0.2588], ["O", 0.739, 0.338, 0.4138], ["O", 0.9082, 0.8509, 0.4913], ["O", 0.1189, 0.8668, 0.2401], ["O", 0.7755, 0.1057, 0.3003], ["Ga", 0.6206, 0.8658, 0.5526], ["O", 0.1668, 0.3703, 0.206], ["Ga", 0.8201, 0.997, 0.1842], ["O", 0.122, 0.0302, 0.6063], ["Ga", 0.2032, 0.9668, 0.7252], ["O", 0.8973, 0.2982, 0.035], ["O", 0.5971, 0.0038, 0.6194], ["Ga", 0.3327, 0.1884, 0.7], ["Ga", 0.1055, 0.6237, 0.0676], ["Ta", 0.1058, 0.5841, 0.5058], ["Ga", 0.9517, 0.6217, 0.7717], ["Ga", 0.6084, 0.4451, 0.9035], ["Ga", 0.3803, 0.9268, 0.1249], ["O", 0.6626, 0.8913, 0.3945], ["O", 0.2413, 0.9779, 0.0593], ["O", 0.1611, 0.6339, 0.2161], ["Ga", 0.3696, 0.5421, 0.9602], ["O", 0.7744, 0.4975, 0.582], ["Ta", 0.9471, 0.1326, 0.9961], ["O", 0.3067, 0.8554, 0.6769], ["O", 0.0289, 0.017, 0.4027], ["Ga", 0.6698, 0.2345, 0.3187], ["O", 0.5997, 0.5272, 0.7731], ["Ga", 0.7426, 0.5413, 0.1321], ["Ta", 0.2316, 0.7137, 0.7656], ["O", 0.9011, 0.1577, 0.8472], ["O", 0.4927, 0.2091, 0.6907], ["O", 0.3136, 0.2273, 0.0543], ["Ga", 0.2346, 0.7678, 0.2892], ["Ga", 0.2034, 0.0654, 0.4528], ["Ga", 0.4837, 0.7853, 0.923], ["Ga", 0.9633, 0.8894, 0.8372], ["O", 0.9565, 0.5714, 0.0301], ["Ga", 0.5865, 0.9992, 0.3016], ["O", 0.6618, 0.9479, 0.1608], ["O", 0.6381, 0.2852, 0.9103], ["O", 0.2234, 0.6669, 0.606], ["O", 0.3885, 0.5269, 0.2145], ["Ga", 0.7277, 0.7682, 0.2873], ["O", 0.9744, 0.4818, 0.4511], ["Ga", 0.9105, 0.1356, 0.3897], ["Ga", 0.1062, 0.3105, 0.6054], ["Ga", 0.733, 0.2731, 0.0426], ["O", 0.9566, 0.2837, 0.6518], ["O", 0.1043, 0.6181, 0.8247], ["O", 0.9653, 0.2601, 0.3163], ["O", 0.2285, 0.5131, 0.0318], ["O", 0.0436, 0.7741, 0.0359], ["Ga", 0.3559, 0.1783, 0.2153], ["Ga", 0.0871, 0.922, 0.0924], ["O", 0.0403, 0.9932, 0.9366], ["Ga", 0.323, 0.8134, 0.5221], ["O", 0.3293, 0.6951, 0.4001], ["O", 0.0906, 0.3894, 0.9121], ["O", 0.2747, 0.0811, 0.8159], ["O", 0.7647, 0.6991, 0.1277], ["O", 0.4415, 0.0351, 0.2255], ["O", 0.1086, 0.4688, 0.6425], ["Ga", 0.1766, 0.4539, 0.7908], ["O", 0.4733, 0.4241, 0.9953], ["O", 0.6399, 0.2896, 0.1706], ["O", 0.8851, 0.4773, 0.8023], ["Ga", 0.4786, 0.6546, 0.1738], ["Ga", 0.8811, 0.738, 0.0205], ["O", 0.3436, 0.1068, 0.5584], ["O", 0.3342, 0.7671, 0.8795], ["Ga", 0.8683, 0.1438, 0.6917], ["O", 0.5965, 0.5277, 0.186], ["O", 0.3102, 0.5493, 0.808], ["O", 0.8249, 0.8981, 0.996], ["O", 0.1138, 0.8408, 0.7803], ["O", 0.7006, 0.7344, 0.613], ["Ga", 0.6219, 0.1905, 0.7837], ["Ga", 0.4999, 0.4015, 0.1648], ["O", 0.5653, 0.7253, 0.2893], ["Ga", 0.182, 0.3426, 0.0462], ["Ga", 0.1206, 0.2636, 0.3199], ["Ga", 0.2353, 0.1107, 0.971], ["Ga", 0.9719, 0.9761, 0.5654], ["O", 0.4309, 0.303, 0.2654], ["O", 0.4822, 0.7888, 0.532], ["O", 0.9723, 0.0338, 0.1407], ["Ga", 0.833, 0.3844, 0.6781], ["Ga", 0.2419, 0.5032, 0.2627], ["O", 0.8388, 0.4792, 0.2406], ["O", 0.7883, 0.6504, 0.3976], ["Ga", 0.6342, 0.5748, 0.6276], ["O", 0.7439, 0.4571, 0.997], ["O", 0.2587, 0.9141, 0.4198], ["O", 0.4794, 0.6517, 0.0104], ["O", 0.4887, 0.9256, 0.0075], ["O", 0.8655, 0.0983, 0.5378], ["Ga", 0.931, 0.4325, 0.9525], ["Ta", 0.6658, 0.9493, 0.9778], ["O", 0.5466, 0.5471, 0.501], ["O", 0.9054, 0.9735, 0.7152], ["O", 0.9652, 0.6521, 0.617], ["Ga", 0.4892, 0.6675, 0.4231], ["O", 0.3575, 0.7808, 0.1775], ["O", 0.6343, 0.8148, 0.8885], ["Ga", 0.5071, 0.1103, 0.5494], ["Ta", 0.8232, 0.4783, 0.3989], ["O", 0.2233, 0.1383, 0.296], ["O", 0.2264, 0.3022, 0.7207], ["O", 0.0796, 0.7175, 0.4152], ["O", 0.1028, 0.1949, 0.0168], ["O", 0.2025, 0.4906, 0.417], ["O", 0.7786, 0.1113, 0.0505]]}, "structure_after_r2scan": {"lattice_angstrom": [[11.266, 0.015, -0.08], [0.015, 11.632, 0.236], [-0.08, 0.236, 11.589]], "sites_fractional": [["O", 0.8866, 0.7407, 0.8482], ["O", 0.565, 0.134, 0.4115], ["O", 0.1482, 0.2365, 0.4778], ["O", 0.7393, 0.2506, 0.6921], ["O", 0.6419, 0.0589, 0.8678], ["Ga", 0.0083, 0.8642, 0.356], ["Ga", 0.8411, 0.7185, 0.5317], ["O", 0.8704, 0.8564, 0.2616], ["O", 0.7193, 0.3483, 0.403], ["O", 0.9148, 0.8523, 0.4958], ["O", 0.1239, 0.8664, 0.2402], ["O", 0.7629, 0.0931, 0.2943], ["Ga", 0.6177, 0.8613, 0.5539], ["O", 0.1701, 0.3646, 0.2058], ["Ga", 0.8265, 0.9962, 0.1845], ["O", 0.117, 0.0373, 0.6145], ["Ga", 0.2011, 0.9672, 0.7327], ["O", 0.9001, 0.2945, 0.0301], ["O", 0.5983, 0.993, 0.6242], ["Ga", 0.3332, 0.1868, 0.7056], ["Ga", 0.1088, 0.6207, 0.0602], ["Ta", 0.1037, 0.582, 0.5035], ["Ga", 0.9441, 0.6229, 0.7666], ["Ga", 0.6147, 0.4493, 0.9024], ["Ga", 0.3915, 0.926, 0.137], ["O", 0.6621, 0.8855, 0.3971], ["O", 0.2501, 0.9815, 0.069], ["O", 0.1572, 0.6251, 0.2113], ["Ga", 0.3717, 0.5491, 0.9541], ["O", 0.7697, 0.4932, 0.5799], ["Ta", 0.9534, 0.131, 0.9914], ["O", 0.3042, 0.8562, 0.6818], ["O", 0.0234, 0.0227, 0.4027], ["Ga", 0.6138, 0.2642, 0.3247], ["O", 0.5929, 0.5306, 0.7714], ["Ga", 0.7488, 0.5452, 0.13], ["Ta", 0.2269, 0.7152, 0.764], ["O", 0.8989, 0.1549, 0.845], ["O", 0.4953, 0.2053, 0.6945], ["O", 0.3229, 0.2278, 0.0633], ["Ga", 0.2295, 0.7528, 0.2783], ["Ga", 0.2035, 0.0702, 0.4648], ["Ga", 0.4787, 0.7891, 0.928], ["Ga", 0.9554, 0.893, 0.8408], ["O", 0.9574, 0.5705, 0.026], ["Ga", 0.6115, 0.0127, 0.3105], ["O", 0.6711, 0.9329, 0.1574], ["O", 0.6462, 0.2913, 0.9112], ["O", 0.2194, 0.674, 0.6029], ["O", 0.3885, 0.519, 0.2134], ["Ga", 0.7265, 0.7744, 0.279], ["O", 0.9705, 0.4775, 0.4538], ["Ga", 0.8947, 0.136, 0.3852], ["Ga", 0.1089, 0.312, 0.6039], ["Ga", 0.7361, 0.265, 0.0474], ["O", 0.9583, 0.2825, 0.6514], ["O", 0.1001, 0.6154, 0.8189], ["O", 0.9578, 0.254, 0.3054], ["O", 0.2321, 0.514, 0.0297], ["O", 0.049, 0.7724, 0.0337], ["Ga", 0.3638, 0.1752, 0.2218], ["Ga", 0.0939, 0.9177, 0.0887], ["O", 0.049, 0.9948, 0.9332], ["Ga", 0.3127, 0.8105, 0.5252], ["O", 0.3245, 0.6999, 0.3984], ["O", 0.0922, 0.3919, 0.9134], ["O", 0.2789, 0.0785, 0.8223], ["O", 0.7677, 0.7025, 0.1222], ["O", 0.4585, 0.0385, 0.2271], ["O", 0.1116, 0.4677, 0.6408], ["Ga", 0.1777, 0.4533, 0.7892], ["O", 0.4747, 0.4271, 0.9913], ["O", 0.6384, 0.2922, 0.1649], ["O", 0.8829, 0.4758, 0.7989], ["Ga", 0.4797, 0.6494, 0.1744], ["Ga", 0.8837, 0.7339, 0.0129], ["O", 0.3419, 0.1093, 0.5673], ["O", 0.3272, 0.7589, 0.8851], ["Ga", 0.8676, 0.1437, 0.6884], ["O", 0.6012, 0.5263, 0.1871], ["O", 0.311, 0.5507, 0.8035], ["O", 0.8349, 0.898, 0.9778], ["O", 0.1071, 0.84, 0.7817], ["O", 0.7017, 0.7294, 0.6112], ["Ga", 0.6254, 0.1968, 0.7912], ["Ga", 0.502, 0.405, 0.1544], ["O", 0.5652, 0.7235, 0.2858], ["Ga", 0.1851, 0.3422, 0.0468], ["Ga", 0.1157, 0.2569, 0.3187], ["Ga", 0.2458, 0.1118, 0.9757], ["Ga", 0.9673, 0.9803, 0.5656], ["O", 0.4513, 0.2986, 0.2725], ["O", 0.4763, 0.7861, 0.5339], ["O", 0.9793, 0.0282, 0.1346], ["Ga", 0.8353, 0.3832, 0.6778], ["Ga", 0.2394, 0.4961, 0.2645], ["O", 0.8461, 0.4868, 0.2432], ["O", 0.7861, 0.6525, 0.3941], ["Ga", 0.6318, 0.5735, 0.6257], ["O", 0.7494, 0.4661, 0.9964], ["O", 0.2454, 0.9213, 0.4354], ["O", 0.4832, 0.6516, 0.0124], ["O", 0.4887, 0.9227, 0.0116], ["O", 0.8576, 0.1026, 0.5351], ["Ga", 0.9266, 0.4344, 0.9519], ["Ta", 0.6691, 0.9452, 0.9783], ["O", 0.5439, 0.5504, 0.498], ["O", 0.8995, 0.9774, 0.7145], ["O", 0.9625, 0.646, 0.6116], ["Ga", 0.4871, 0.6749, 0.4222], ["O", 0.3573, 0.7764, 0.1733], ["O", 0.6318, 0.8177, 0.8892], ["Ga", 0.5081, 0.1056, 0.5611], ["Ta", 0.8155, 0.4826, 0.3981], ["O", 0.2314, 0.1414, 0.3052], ["O", 0.2277, 0.3014, 0.7239], ["O", 0.0743, 0.7129, 0.4085], ["O", 0.1108, 0.1953, 0.0132], ["O", 0.203, 0.4907, 0.4178], ["O", 0.7828, 0.1071, 0.0507]]}, "run_times": ["r²SCAN and HSE06 on the channel's crystal in our DFT code (4 atoms): 11 s on 16 vCPUs (Intel Xeon).", "melt, quench and vibrations of the glass with PET-MAD, 6 runs (120 atoms): 2,611 to 5,065 s each on 4 vCPUs (AMD EPYC).", "r²SCAN relaxation of the glass in our DFT code, 6 runs (120 atoms): 136 to 478 s each on 16 vCPUs (AMD EPYC, Intel Xeon).", "levels of the glass in our DFT code, once with HSE06 and twice with dielectric-dependent PBE0, 6 runs (120 atoms): 366 to 683 s each on 16 vCPUs (AMD EPYC).", "melt and quench of the insulator on the channel with PET-MAD, 10 runs (302 atoms): 941 to 3,780 s each on 16 vCPUs (AMD EPYC, Intel Xeon).", "r²SCAN relaxation of the stack in our DFT code, 10 runs (392 atoms): 426 to 1,623 s each on 16 vCPUs (AMD EPYC, Intel Xeon)."]}